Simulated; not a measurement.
{"formula": "Bi2ScIrO8", "space_group": "Cmmm", "property": "electric field gradients and quadrupole couplings", "method": {"name": "r²SCAN", "program": "dft", "known_error": "These runs use the DFT code's usual PAW data, as the ground state did."}, "notes": ["Spin–orbit coupling is left out, which can move the gradients at and beside Bi and Ir. In our tests it moved some heavy elements' by next to nothing, and Bi's in Bi₂Se₃ by over half.", "The gradients are those of the magnetic state, whose order, uneven filling of the orbitals or slight distortion can give a site a gradient or an asymmetry that the structure's symmetry forbids. Where it makes a site's atoms differ, the largest is given. An NQR line leaves out the hyperfine field of that order, which would split it.", "The gradient at Ir depends on how its open d shell is filled, which spin–orbit coupling, left out here, can change. In our tests on four salts of Fe with nearly degenerate d orbitals, the splittings were mostly 1.6 to 3 times too large.", "The remaining notes are on the crystal's structure and ground state.", "Without a U, r²SCAN can turn an insulating oxide or halide with moments into a metal.", "The magnetic orders were compared without spin–orbit coupling, which is strong on Ir, and can change which is lowest.", "r²SCAN can give a metal moments that are too large, or that the real one lacks, and can choose the wrong order."], "caution": "Some of these results are doubtful; see the notes after them.", "structure": {"cell": {"a": 6.87, "b": 6.868, "c": 6.698}, "sites": [["Bi", "4k", 0, 0, 0.2505], ["Sc", "2b", 0.5, 0, 0], ["Ir", "2c", 0.5, 0, 0.5], ["O", "4g", 0.1959, 0, 0], ["O", "4h", 0.222, 0, 0.5], ["O", "8n", 0, 0.3198, 0.2624]], "relaxed_in": "r²SCAN", "starting_structure": "a calculated one from the Alexandria database"}, "values": {"sites": {"Bi": {"Vzz_1e21_V_per_m2": 13.8, "asymmetry": 0.0, "Vzz_axis": "along a", "isotope": "209Bi", "quadrupole_coupling_size_MHz": 141, "highest_NQR_line_MHz": 23.4}, "Sc": {"Vzz_1e21_V_per_m2": 5.9, "asymmetry": 0.14, "isotope": "45Sc", "quadrupole_coupling_size_MHz": 31.4, "highest_NQR_line_MHz": 6.71}, "Ir": {"Vzz_1e21_V_per_m2": 15.8, "asymmetry": 0.54, "isotope": "191Ir", "quadrupole_coupling_size_MHz": 311, "highest_NQR_line_MHz": 163}, "O1": {"Vzz_1e21_V_per_m2": 9.33, "asymmetry": 0.74, "isotope": "17O", "quadrupole_coupling_size_MHz": 5.78, "highest_NQR_line_MHz": 1.6}, "O2": {"Vzz_1e21_V_per_m2": -10.1, "asymmetry": 0.19, "isotope": "17O", "quadrupole_coupling_size_MHz": 6.26, "highest_NQR_line_MHz": 1.87}, "O3": {"Vzz_1e21_V_per_m2": 10.3, "asymmetry": 0.83, "isotope": "17O", "quadrupole_coupling_size_MHz": 6.35, "highest_NQR_line_MHz": 1.73}}}, "ground_state": {"method": "r²SCAN", "program": "dft", "energy_above_hull_meV_per_atom": 102, "magnetic_order": "ferromagnetic", "kind_of_order_is_decided_in_this_method": false}, "notes_on_the_results": {"notes": ["The gradients are for atoms at rest. Vzz is the tensor's principal value of largest size. A coupling is the size of eQVzz/h, for the isotope's tabulated quadrupole moment Q (Stone, IAEA, INDC(NDS)-0833, 2021, and for Bi arXiv:2503.19488). A site's number counts its element's sites in the structure's order.", "By Löwdin's projections in the DFT code, Bi's p orbital along the axis of Vzz holds 0.52 electrons, and the two across it 0.55 each on average. These counts move charge from anions to cations, so they compare only between sites with like neighbours, and to about 0.03 electron. In our tests an imbalance of under 0.2 electron followed the gradient poorly.", "The gradient at Ir is less sure than the known error says.", "At Sc, Ir, O1, O2 and O3, a coarser mesh of k-points may change the gradient by up to a quarter, or by 0.04 × 10²¹ V/m² where it is small.", "Where the asymmetry is near 1, Vzz's sign and axis say little.", "The remaining notes are on the crystal's structure and ground state.", "The magnetic order is undecided, since the lowest states are too close to rank with confidence.", "Spin–orbit coupling takes the ground state's density of states at the Fermi level from 0.25 to 0.31 per eV per atom."]}, "run_times": {"this_property": ["r²SCAN single point with electric field gradients (12 atoms, 1,176 k-points, spin-polarised): 69 s on 16 vCPUs (Intel Xeon).", "r²SCAN single point with electric field gradients on a coarser k-mesh as a check (12 atoms, 576 k-points, spin-polarised): 2.2 min on 4 vCPUs (Intel Xeon).", "r²SCAN single point (12 atoms, 576 k-points, spin-polarised): 34 s on 16 vCPUs (AMD EPYC).", "Together these used 36 vCPU-minutes."]}}